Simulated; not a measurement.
{"formula": "LiAuCl4", "space_group": "C2/c", "property": "Mössbauer parameters", "of": {"nucleus": "197Au"}, "method": {"name": "r²SCAN", "program": "dft", "known_error": "Those of linear gold(I) were 11 to 38% too small, and those of square-planar gold(III) up to 1.9 mm/s off, most of all where the measured one is near zero."}, "notes": ["Spin–orbit coupling is left out, which can move the gradients at and beside Au. In our tests it moved some heavy elements' by next to nothing, and Bi's in Bi₂Se₃ by over half.", "The remaining notes are on the crystal's structure and ground state.", "In our tests on compounds of Rh, Ir, Pd, Pt or Au with oxygen or a halogen, the gap in r²SCAN was typically 30 to 50% narrower than HSE06's, which may itself be too wide."], "caution": "The crystal's structure or ground state is in some doubt; see the notes after the results.", "structure": {"cell": {"a": 9.883, "b": 8.013, "c": 7.656, "beta": 94.14}, "sites": [["Li", "4e", 0, 0.5072, 0.25], ["Au", "4c", 0.25, 0.25, 0], ["Cl", "8f", 0.0181, 0.2774, 0.0066], ["Cl", "8f", 0.2489, 0.4614, 0.7958]], "relaxed_in": "r²SCAN", "starting_structure": "a guess, made by putting other elements into another crystal's structure, and relaxing or resizing it with learned potentials"}, "values": {"sites": {"Au": {"isomer_shift_mm_per_s": null, "quadrupole_splitting_mm_per_s": 0.17, "Vzz_1e21_V_per_m2": 1.55, "asymmetry": 0.46, "Vzz_axis": "at 83° to its shortest bond (to Cl)"}}}, "ground_state": {"method": "r²SCAN", "program": "dft", "energy_above_hull_meV_per_atom": 0, "magnetic_order": "none"}, "notes_on_the_results": {"notes": ["The parameters are for atoms at rest. Velocities are for the γ ray of 77.3 keV. The splitting has the sign of eQVzz, for the ground level's tabulated quadrupole moment Q of +547 mb (Stone, IAEA, INDC(NDS)-0833, 2021).", "At Au the isomer shift comes out as +0.46 mm/s.", "By Löwdin's projections in the DFT code, Au's d orbitals hold 9.23 electrons, and dxy + dx²−y² − (dxz + dyz)/2 − dz² is −0.56, with z along the axis of Vzz. These counts move charge from anions to cations, so they compare only between sites with like neighbours, and to about 0.03 electron. A positive imbalance makes Vzz more positive, but uneven p orbitals, which aren't counted, often outweigh it.", "The isomer shift is against a source in Pt, from the density at the nucleus by a straight line that is fitted to the measured shifts of 12 sites. It misses those by nearly a fifth of their range, so the shift isn't given as a value.", "The remaining notes are on the crystal's structure and ground state.", "Only estimates put some other structures of this formula higher, so one may still be lower. They rest partly on a stored DFT result in the DFT code's r²SCAN+rVV10, shifted by a fit to the scale of the DFT code's r²SCAN, and partly on structures that a learned potential relaxed, and DFT didn't."]}, "run_times": {"this_property": ["r²SCAN single point with electric field gradients (12 atoms, 147 k-points): 30 s on 4 vCPUs (Intel Xeon).", "r²SCAN single point (12 atoms, 147 k-points): 38 s on 4 vCPUs (Intel Xeon).", "Together these used 4.5 vCPU-minutes."]}}